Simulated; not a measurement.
{"property": "how strain changes a hop's barrier", "host": "anatase TiO2", "formula": "TiO2", "defect": "an interstitial Pt", "symbol": "Pt_i", "method": "Plane-wave PAW DFT, in a supercell of 162 sites with one k-point away from Γ, Gaussian smearing of 0.01 eV and no symmetry, at 0 K and without vibrations, dispersion or spin–orbit coupling. The starts are the lowest form and the highest saddle of the lowest path for long-range travel that a search with elastic bands had found in r²SCAN, without strain and with an older build. r²SCAN relaxed the atoms to 0.005 eV/Å without strain, and to 0.01 at each strain of the series. The saddle, to twice those forces, came from a minimum-mode search that tested its curvature and order once but not its ends, and was mostly followed by relaxations across that mode and our own Newton steps along it. HSE06 and PBEsol each moved the atoms again, without strain. Each method has its own lattice and elastic constants, and its cutoff's middle is 570 eV in r²SCAN, 510 eV in HSE06 and 510 eV in PBEsol. Each relaxed cell was searched for lower electronic states. A strained one starts from the unstrained structure and magnetic order, so another form may come lower under strain. Dipoles come from the stress less the perfect supercell's, averaged over the defect's own symmetry. Charged formation energies have Kumagai and Oba's correction, with r²SCAN's static permittivity and its slope in the strain. Their dipoles take the band edge's own slope, in place of the program's estimated offset. A barrier is a plain difference of energies.", "known_error": "This kind missed its check against measurements. The main methods missed five measured migration volumes, all small, by 93% of their mean size on average. Only one was in a host with a gap, germanium, where r²SCAN has the right sign but over twice the size. No saddle's anisotropy was checked. A migration volume can depend on the supercell's size, mostly in oxides and Ge. In r²SCAN a larger supercell changed 13 of 77 migration volumes by over 10% and 0.5 Å³, with a median of 19% among those. Ten of them were among the 32 in oxides, and two among the five in Ge.", "definitions": "Strain and stress are positive in tension. The conventional cell's a lies along x and its b in the plane of x and y, and tensors are listed as xx, yy, zz, yz, xz and xy. The elastic dipole is minus the formation energy's slope in the strain, with the atoms' chemical potentials fixed. The relaxation volume is that energy's slope in the pressure, where 1 Å³ is 6.24 meV/GPa. It's the crystal's change of volume at a fixed number of sites. An atom's listed neighbours are only its nearest, and may leave out bonds that are over about a tenth longer. A charged defect's values depend on where its electrons go, and have the Fermi level tied to the valence band's top unless they name the conduction band. Where a strain splits either edge, dipoles and slopes take its mean. The barrier is the saddle's energy over the lowest form's, which needn't lie beside it, and leaves out the defect's formation. The migration dipole is the saddle's less the mean over the lowest form's orientations, and a positive migration volume means that pressure raises the barrier. Under biaxial strain the crystal is a film on the named plane with a free face, and under uniaxial stress a bar along the named direction with free sides, both by linear elasticity. Slopes are for the printed orientation under each equivalent plane or direction. The series takes at each sign the one that lowers the energy most, as if the defect could turn, and does so for the form and the saddle separately, so it gives the easiest copy of this hop, which needn't be enough for long-range travel. The barrier's slopes hold only while a strain splits the lowest form's orientations by less than kT.", "notes": ["This host's static permittivity grows quickly under tension, and its inverse is extrapolated linearly, so charged states' values there are less sure.", "This charge needn't be the stable one at a given Fermi level."], "host_crystal": {"space_group": "I4_1/amd", "a_b_c_Å": {"r²SCAN": [3.777, 3.777, 9.581], "HSE06": [3.759, 3.759, 9.586], "PBEsol": [3.77, 3.77, 9.553]}, "volume_per_atom_Å3": {"r²SCAN": 11.39, "HSE06": 11.29, "PBEsol": 11.31}, "bulk_modulus_GPa": {"r²SCAN": 189, "HSE06": 201, "PBEsol": 181}, "elastic_constants_in_r²SCAN_GPa": {"C11": 363, "C12": 159, "C13": 152, "C33": 209, "C44": 51, "C66": 65}, "band_gap_eV": {"r²SCAN": 2.52, "HSE06": 3.71, "PBEsol": 2.1}, "gap_under_pressure_meV_per_GPa": {"r²SCAN": -3.4, "HSE06": -1.3, "PBEsol": -7.5}}, "lowest_form": {"charge": 2, "net_spin_μB": 0, "structure_in_r²SCAN": {"point_group_within_0.1_Å": "-42m", "in_words": "One Pt lies between the sites, with 4 O at 2.02 Å and 4 Ti at 2.84 to 2.85 Å.", "nearest_atoms_Å": ["Pt 0.00 0.00 0.00", "O 2.01 0.00 0.25", "O 0.00 -2.01 -0.25", "O -2.01 0.00 0.24", "O 0.00 2.01 -0.24", "Ti 2.01 2.01 0.00", "Ti 2.01 -2.01 0.00", "Ti -2.02 -2.01 0.00", "Ti -2.02 2.02 0.00"]}, "Bader_charges_and_volumes_in_r²SCAN": "Pt +0.80 e and 16.1 Å³; the perfect host's O -1.19 e and 13.6 Å³; the perfect host's Ti +2.37 e and 6.9 Å³", "elastic_dipole_eV": {"r²SCAN": [14.7, 14.7, 12.3, 0.0, 0.0, 0.0], "HSE06": [15.0, 15.0, 12.3, 0.0, 0.0, 0.0], "PBEsol": [13.6, 13.6, 11.6, 0.0, 0.0, 0.0]}, "relaxation_volume_Å3": {"r²SCAN": 11.1, "HSE06": 10.6, "PBEsol": 10.8}, "relaxation_volume_with_the_Fermi_level_at_the_conduction_band_Å3": {"r²SCAN": 10.0, "HSE06": 10.2, "PBEsol": 8.4}}, "saddle": {"charge": 2, "net_spin_μB": 0, "structure_in_r²SCAN": {"point_group_within_0.1_Å": "1", "in_words": "One Pt lies between the sites, with 4 O at 1.95 to 2.19 Å and 4 Ti at 2.62 to 2.73 Å.", "nearest_atoms_Å": ["Pt 0.00 0.00 0.00", "O 0.00 -1.25 1.50", "O -0.01 0.78 -1.83", "O -1.88 0.51 0.58", "O 2.04 0.54 0.60", "Ti -2.04 0.60 -1.54", "Ti 2.06 0.64 -1.52", "Ti -2.02 -1.44 1.04", "Ti 2.07 -1.41 1.09"]}, "Bader_charges_and_volumes_in_r²SCAN": "Pt +0.88 e and 15.3 Å³", "elastic_dipole_eV": {"r²SCAN": [24.7, 12.9, 17.9, -0.4, 2.3, 1.6], "HSE06": [25.3, 12.8, 17.8, -0.3, 2.5, 1.7], "PBEsol": [22.7, 12.8, 17.2, -0.5, 2.0, 1.4]}, "relaxation_volume_Å3": {"r²SCAN": 15.4, "HSE06": 14.6, "PBEsol": 15.4}, "relaxation_volume_with_the_Fermi_level_at_the_conduction_band_Å3": {"r²SCAN": 14.3, "HSE06": 14.2, "PBEsol": 13.0}}, "hop": {"largest_moves_between_its_ends": "Pt by (0.0, -0.9, -1.2) Å", "barrier_eV": {"r²SCAN": 1.7, "HSE06": 1.77, "PBEsol": 1.55}, "migration_dipole_eV": {"r²SCAN": [10.0, -1.8, 5.6, -0.4, 2.3, 1.6], "HSE06": [10.3, -2.2, 5.6, -0.3, 2.5, 1.7], "PBEsol": [9.2, -0.8, 5.6, -0.5, 2.0, 1.4]}, "migration_volume_Å3": {"r²SCAN": 4.3, "HSE06": 4.0, "PBEsol": 4.6}, "slopes_of_the_barrier": {"meV_per_%_of_biaxial_strain": {"(0 0 1)": {"r²SCAN": -1, "HSE06": -4, "PBEsol": 3}}, "meV_per_%_of_strain_under_uniaxial_stress": {"[1 0 0]": {"r²SCAN": -71, "HSE06": -77, "PBEsol": -57}, "[0 1 0]": {"r²SCAN": 70, "HSE06": 74, "PBEsol": 59}}}, "classical_rates_with_an_assumed_prefactor_of_1e13_per_s": {"at_400_°C": {"log10_of_hops_per_s": {"r²SCAN": 0.3, "HSE06": -0.3, "PBEsol": 1.4}, "factor_at_1_GPa_of_pressure": {"r²SCAN": 0.63, "HSE06": 0.65, "PBEsol": 0.61}, "range_of_the_methods_in_decades": 1.7}}}, "agreement_of_the_methods": "Each of the defect's volumes and slopes has 3 methods. Of the 7 that aren't close to zero, they agree on every sign, and their range is a median 13% of the largest size.", "series_in_r²SCAN": {"hydrostatic_pressure": {"volume_change_%": [-1.5, 0.0, 1.5], "pressure_GPa": [2.9, 0.0, -2.78], "lowest_form": {"mean_distance_from_Pt_to_its_4_nearest_O_Å": [2.02, 2.022, 2.023]}, "saddle": {"mean_distance_from_Pt_to_its_3_nearest_O_Å": [1.988, 1.992, 1.995]}, "barrier_eV": [1.778, 1.701, 1.626]}, "biaxial_strain_on_(0 0 1)": {"strain_%": [-2.0, -1.0, 0.0, 1.0, 2.0], "stress_GPa": [-5.89, -2.97, 0.0, 3.04, 6.17], "volume_change_per_unit_strain": 0.54, "lowest_form": {"mean_distance_from_Pt_to_its_4_nearest_O_Å": [2.017, 2.019, 2.022, 2.025, 2.028]}, "saddle": {"mean_distance_from_Pt_to_its_3_nearest_O_Å": [1.99, 1.991, 1.992, 1.992, 1.992]}, "barrier_eV": [1.666, 1.694, 1.701, 1.69, 1.656]}, "uniaxial_stress_along_[1 0 0]_unless_another_is_named": {"strain_%": [-1.0, 0.0, 1.0], "stress_GPa": [-2.46, 0.0, 2.42], "volume_change_per_unit_strain": 0.22, "lowest_form": {"mean_distance_from_Pt_to_its_4_nearest_O_Å": [2.02, 2.022, 2.023]}, "saddle": {"direction": ["[0 1 0]", null, "[1 0 0]"], "mean_distance_from_Pt_to_its_3_nearest_O_Å": [1.992, 1.992, 1.993]}, "barrier_eV": [1.63, 1.701, 1.632]}}, "run_times": ["r²SCAN relaxation and search for lower states of the perfect supercell, in the DFT code (162 atoms): 199 s on 8 vCPUs (AMD EPYC).", "r²SCAN relaxation and search for lower states, in the DFT code (163 atoms): 486 s on 8 vCPUs (AMD EPYC 9755).", "r²SCAN relaxations and searches for lower states under strain of the perfect supercell, in the DFT code, 4 runs (162 atoms): 384 to 749 s each on 8 vCPUs (AMD EPYC).", "r²SCAN relaxations and searches for lower states under strain, in the DFT code (163 atoms): 2,995 s on 8 vCPUs (AMD EPYC 9755).", "r²SCAN saddle search and search for lower states, in the DFT code (163 atoms): 2,032 s on 8 vCPUs (AMD EPYC 9755).", "r²SCAN saddle searches and searches for lower states under strain, in the DFT code (163 atoms): 6,070 s on 8 vCPUs (AMD EPYC 9755).", "HSE06 relaxation and search for lower states of the perfect supercell, in the DFT code (162 atoms): 39 s on one H200.", "HSE06 relaxation and search for lower states, in the DFT code (163 atoms): 39 s on one H100.", "HSE06 saddle search and search for lower states, in the DFT code (163 atoms): 51 s on one H100.", "PBEsol relaxation and search for lower states of the perfect supercell, in the DFT code (162 atoms): 100 s on 8 vCPUs (AMD EPYC).", "PBEsol relaxation and search for lower states, in the DFT code (163 atoms): 225 s on 8 vCPUs (AMD EPYC 9755).", "PBEsol saddle search and search for lower states, in the DFT code (163 atoms): 196 s on 8 vCPUs (AMD EPYC 9755)."]}